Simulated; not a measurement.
{"formula": "KBH4", "space_group": "P4_2/nmc", "property": "relaxed structure and ground state", "method": {"name": "revPBE+D3", "program": "dft", "in_general": "The crystal is relaxed with density functional theory in a plane-wave PAW code, using revPBE+D3, with spin. That is revPBE, a GGA functional, with the D3(BJ) correction for dispersion forces. DFT starts from a learned potential's guess (PET-MAD or PET-OMat) where that lies near the starting structure, and from the starting structure too where the guess goes far. A few collinear magnetic orders are tried wherever a moment survives, and the relaxation keeps the starting symmetry unless such an order lowers it. All this is at 0 K, for perfectly ordered crystals, without zero-point energy, spin–orbit coupling or a Hubbard U.", "caveats": ["At room temperature it is cubic, with its BH₄ ions oriented at random. This is the ordered tetragonal form that it takes when cold."]}, "structure": {"origin_choice": 2, "cell": {"a": 4.67, "c": 6.564}, "sites": [["K", "2a", 0.75, 0.25, 0.75], ["B", "2b", 0.75, 0.25, 0.25], ["H", "8g", 0.25, 0.5353, 0.6422]], "relaxed_in": "revPBE+D3", "starting_structure": "a measured one, of the deuterated compound, from the Crystallography Open Database", "before_relaxation": {"space_group": "P4_2/nmc", "origin_choice": 2, "cell": {"a": 4.684, "c": 6.571}, "sites": [["K", "2a", 0.75, 0.25, 0.75], ["B", "2b", 0.75, 0.25, 0.25], ["H", "8g", 0.25, 0.54, 0.644]]}}, "values": {"volume_Å3_per_atom": 11.93, "density_g_per_cm3": 1.25, "formation_energy_eV_per_atom": -0.413, "band_gap_eV": 6.34, "least_direct_gap_eV": 6.35, "magnetic_order": "none"}, "measured": ["Measured at an unlisted temperature: a = 4.684 Å and c = 6.571 Å (Renaudin et al., Journal of Alloys and Compounds 375, 98, 2004; COD 1533050). That crystal had deuterium in place of hydrogen. The relaxed volume is 0.7% smaller. In the measured cell, the relaxed fractional coordinates put every atom within 0.03 Å of its measured place."], "notes_on_the_results": {"notes": ["Relaxed KBH₄: space group P4_2/nmc, 12 atoms in the primitive cell, 11.93 Å³ per atom, 1.25 g/cm³", "Neighbours: K has 12 H (4 at 2.76 and 8 at 2.78 Å). B has 4 H at 1.23 Å. H has 1 B at 1.23 Å and 3 K (1 at 2.76 and 2 at 2.78 Å).", "Formation energy: −0.413 eV per atom, from bcc K (space group Im-3m), α-rhombohedral B (space group R-3m) and H₂ molecules.", "Magnetism: no moments survive from a start with parallel spins.", "Band gap (revPBE+D3): 6.34 eV, indirect, from Γ to a point near k = (0, 0, 0.17). At their nearest, the two edges' k-points lie 0.16 Å⁻¹ apart. The least direct gap is 6.35 eV, at a point near k = (0, 0, 0.17). Here k is in the reciprocal axes of the conventional cell."]}, "run_times": {"this_calculation": ["revPBE+D3 single point, 2 runs (12 atoms): 3 s (64 k-points, spin-polarised) and 4 s (256 k-points) on 4 vCPUs (AMD EPYC).", "revPBE+D3 relaxation (12 atoms, 64 k-points, 5 steps): 4 s on 4 vCPUs (AMD EPYC).", "revPBE+D3 single point with band energies, 3 runs (12 atoms, 64 k-points): from 3 s (bands at 20 k-points) to 4 s (bands at 66 k-points) on 4 vCPUs (AMD EPYC), summing to 10 s.", "s-dftd3, D3 dispersion energies at several volumes (12 atoms): 1 s on 4 vCPUs (AMD EPYC).", "Together these used 88 vCPU-seconds."]}}